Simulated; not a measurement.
{"formula": "LiSc2TaN4", "space_group": "Fmm2", "property": "effective masses", "method": {"name": "r²SCAN without spin–orbit coupling or phonons, as the bare bands' conductivity masses, averaged over each edge's carriers at 300 K", "program": "The DFT code and BoltzTraP2 26.3.1"}, "notes": ["A carrier's mass is the harmonic mean over directions.", "The distance to the next band is the least at one k-point, among the states within 0.1 eV of the edge.", "Coordinates of k are in the reciprocal axes of the conventional cell."], "caution": "Some of these results are doubtful; see the notes after them.", "values": {"electron_mass_mₑ": 0.49, "electron_masses_by_direction_mₑ": {"along a": 0.34, "along c": 0.35, "along b": 4.6}, "electron_density_of_states_mass_mₑ": 0.81, "effective_density_of_conduction_states_at_300_K_per_cm3": 1.8e+19, "conduction_bottom_at": "Γ", "distance_to_the_next_conduction_band_eV": 1.56, "hole_mass_mₑ": 0.93, "hole_masses_by_direction_mₑ": {"along a": 0.62, "along c": 0.64, "along b": 41}, "hole_density_of_states_mass_mₑ": 2.0, "effective_density_of_valence_states_at_300_K_per_cm3": 7.2e+19, "valence_top_at": "zone-boundary point k = (1, 0, 0)", "distance_to_the_next_valence_band_eV": 1.61}, "structure": {"cell": {"a": 6.178, "b": 9.078, "c": 6.182}, "sites": [["Li", "4a", 0, 0, 0], ["Sc", "8b", 0.25, 0.25, 0.2491], ["Ta", "4a", 0, 0, 0.4734], ["N", "8c", 0, 0.2268, 0.5021], ["N", "8d", 0.243, 0, 0.2605]], "relaxed_in": "r²SCAN", "starting_structure": "a calculated one from the Alexandria database"}, "ground_state": {"method": "r²SCAN", "program": "dft", "energy_above_hull_meV_per_atom": 7, "magnetic_order": "none"}, "notes_on_the_results": {"notes": ["The gap of these bands, 0.79 eV, is well under HSE06's with spin–orbit coupling, 1.39, so their edges may be other states than the real ones, or have other shapes.", "The remaining notes are on the crystal's structure and ground state.", "At its size, the gap in r²SCAN is typically 20 to 40% too narrow, by our tests, and can be under half the real one."], "on_the_method": {"known_error": "These bands' gap is far from HSE06's, which our tests don't cover, and a light band's mass can then be off by a factor of two or more."}}, "run_times": {"this_property": ["r²SCAN single point with band energies, 3 runs (8 atoms, 245 k-points): from 20 s (bands at 110 k-points) to 33 s (bands at 247 k-points) on 4 vCPUs (Intel Xeon), summing to 76 s.", "r²SCAN single point with band energies, 2 runs (8 atoms, 245 k-points, bands at 320 k-points): 4 to 14 s each on 16 vCPUs.", "BoltzTraP2, band interpolation and Boltzmann transport (8 atoms, 3 bands, 561 irreducible k-points): 7 s on 4 vCPUs (Intel Xeon).", "Together these used 10 vCPU-minutes."]}}